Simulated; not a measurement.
{"formula": "Y6C2PS3", "space_group": "C2/m", "property": "electric field gradients and quadrupole couplings", "method": {"name": "r²SCAN", "program": "dft", "known_error": "In our tests on 74 crystals, 83 quadrupole couplings of various elements lay typically 10% from the measured ones, and within 25% four times in five, though small ones can be far off."}, "notes": ["The gradients are for atoms at rest. Vzz is the tensor's principal value of largest size. A coupling is the size of eQVzz/h, for the isotope's tabulated quadrupole moment Q (Stone, IAEA, INDC(NDS)-0833, 2021). A site's number counts its element's sites in the structure's order."], "caution": "Some of these results are doubtful; see the notes after them.", "structure": {"cell": {"a": 6.604, "b": 11.436, "c": 6.751, "beta": 109.11}, "sites": [["Y", "4i", 0.2818, 0, 0.7807], ["Y", "8j", 0.2486, 0.3222, 0.7798], ["C", "4g", 0, 0.333, 0], ["P", "2a", 0, 0, 0], ["S", "2d", 0, 0.5, 0.5], ["S", "4h", 0, 0.1618, 0.5]], "relaxed_in": "r²SCAN", "starting_structure": "a calculated one from the Alexandria database"}, "values": {"sites": {"Y1": {"Vzz_1e21_V_per_m2": -1.16, "asymmetry": 0.67}, "Y2": {"Vzz_1e21_V_per_m2": -1.33, "asymmetry": 0.7}, "C": {"Vzz_1e21_V_per_m2": 0.2, "asymmetry": 0.03}, "P": {"Vzz_1e21_V_per_m2": 0.75, "asymmetry": 0.08}, "S1": {"Vzz_1e21_V_per_m2": -1.6, "asymmetry": 0.31, "Vzz_axis": "at 19° to its shortest bond (to Y)", "isotope": "33S", "quadrupole_coupling_size_MHz": 2.69, "highest_NQR_line_MHz": 1.37}, "S2": {"Vzz_1e21_V_per_m2": 0.82, "asymmetry": 0.7, "Vzz_axis": "towards a neighbouring Y", "isotope": "33S", "quadrupole_coupling_size_MHz": 1.38, "highest_NQR_line_MHz": 0.746}}}, "ground_state": {"method": "r²SCAN", "program": "dft", "energy_above_hull_meV_per_atom": 9, "magnetic_order": "none"}, "notes_on_the_results": {"notes": ["By Löwdin's projections, S1's p orbital along the axis of Vzz holds 1.61 electrons, and the two across it 1.60 each on average; S2's p orbital along the axis of Vzz holds 1.60 electrons, and the two across it 1.60 each on average. These counts move charge from anions to cations, so they compare only between sites with like neighbours, and to about 0.03 electron. In our tests an imbalance of under 0.2 electron followed the gradient poorly.", "At Y1, Y2, C and P, a coarser mesh of k-points may change the gradient by up to a quarter, or by 0.04 × 10²¹ V/m² where it is small."]}, "run_times": {"this_property": ["r²SCAN single point with electric field gradients, 2 runs (12 atoms): 14 s (768 k-points) and 17 s (448 k-points) on 16 vCPUs (AMD EPYC).", "r²SCAN single point (12 atoms, 448 k-points): 16 s on 16 vCPUs (AMD EPYC).", "Together these used 13 vCPU-minutes."]}}